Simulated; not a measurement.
{"formula": "C27H34N6RuSi3", "space_group": "R3", "property": "Bader charges", "method": {"name": "r²SCAN+rVV10, with Bader's analysis of the density", "program": "our DFT code", "known_error": "In our tests on over 100 crystals, our DFT code's and VASP's mean charges of an element differed by 0.01 e in the median, and by about 0.3 e at most, in perchlorates, where our DFT code's match a calculation with all the electrons."}, "notes": ["Sites are numbered by element in the order of the structure's list, and are given only where an element's atoms differ by 0.05 e or more.", "A Bader charge is not an oxidation state: in a salt it's usually smaller, and in an alloy it also counts how the atoms share the space.", "Our own script averages the atoms' charges, and gives any maximum of the density on a bond between two like atoms of a non-metal or metalloid to those atoms.", "The remaining notes are on the crystal's structure and ground state.", "In a crystal of molecules, the gap in r²SCAN+rVV10 was typically 35 to 45% narrower than by G₀W₀ in our tests."], "values": {"mean_charges_e": {"N": -1.46, "H": 0.04, "Ru": -0.26, "Si": 2.36, "C": 0.03}, "charges_of_unlike_sites_e": {"N1": -1.58, "N2": -1.33, "H1": -0.13, "H2": 0.1, "H3": 0.01, "H4": 0.07, "H5": 0.02, "H6": 0.01, "H7": 0.0, "H8": 0.06, "H9": 0.02, "H10": 0.06, "H11": 0.07, "H12": 0.01, "C1": 0.37, "C2": -0.77, "C3": -0.03, "C4": -0.03, "C5": -0.03, "C6": 1.03, "C7": -0.04, "C8": 0.5, "C9": -0.77}, "mean_basin_volumes_Å3": {"N": 12.9, "H": 7.2, "Ru": 17.7, "Si": 7.1, "C": 11.4}}, "structure": {"cell": {"a": 15.088, "c": 10.957}, "sites": [["N", "9b", 0.0412, 0.8131, 0], ["N", "9b", 0.0434, 0.1336, 0.1296], ["H", "3a", 0, 0, 0.8639], ["H", "9b", 0.0299, 0.6776, 0.925], ["H", "9b", 0.0926, 0.904, 0.7402], ["H", "9b", 0.1035, 0.421, 0.0395], ["H", "9b", 0.1108, 0.6694, 0.3856], ["H", "9b", 0.1083, 0.4147, 0.5343], ["H", "9b", 0.1259, 0.0981, 0.6812], ["H", "9b", 0.1424, 0.39, 0.3126], ["H", "9b", 0.1381, 0.3857, 0.679], ["H", "9b", 0.1516, 0.6878, 0.1108], ["H", "9b", 0.1457, 0.0745, 0.2546], ["H", "9b", 0.1601, 0.3325, 0.546], ["Ru", "3a", 0, 0, 0.0067], ["Si", "9b", 0.1512, 0.1146, 0.9067], ["C", "9b", 0.0052, 0.6047, 0.6636], ["C", "9b", 0.0105, 0.8499, 0.747], ["C", "9b", 0.0134, 0.4635, 0.9279], ["C", "9b", 0.0176, 0.5207, 0.826], ["C", "9b", 0.0287, 0.2306, 0.295], ["C", "9b", 0.0919, 0.8718, 0.0982], ["C", "9b", 0.1244, 0.7405, 0.0921], ["C", "9b", 0.1456, 0.0053, 0.2285], ["C", "9b", 0.1636, 0.4013, 0.584]], "relaxed_in": "r²SCAN+rVV10", "starting_structure": "a measured one from the Crystallography Open Database"}, "ground_state": {"method": "r²SCAN+rVV10", "program": "our DFT code", "energy_above_hull_meV_per_atom": 205, "magnetic_order": "none"}, "notes_on_the_results": {"notes": ["The basins leave out 7% of the cell, where the density is under 0.001 electrons per bohr³."]}, "run_times": {"this_property": ["Our DFT code, r²SCAN+rVV10 single point with Bader charges (71 atoms, 4×4×4 k-mesh): 48 s on 16 vCPUs (Intel Xeon)."]}}